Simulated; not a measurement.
{"formula": "LaHg2", "space_group": "P6/mmm", "property": "magnetic ground state among collinear orders", "method": {"name": "r²SCAN", "program": "dft", "known_error": "On metals with no moment on V to Ni or in an f shell in our tests, it told rightly whether a magnet has a net moment or is an antiferromagnet in 4 of 7, gave moments to 7 of 18 that have no magnetic order, and made weak magnets' moments several times too large. Its competing phases and elements may have used any of our builds. Put on one zero, their energies agreed within 0.13 meV per atom in nine of ten, but about one magnetic run in fifty ended in another state."}, "notes": ["The moments are spins alone, and a site's is that within a sphere whose radius is about 0.4 of its atom's shortest bond.", "The values with spin–orbit coupling rest on a further run, with no atom moved and the spins started along c. All the others leave it out.", "The polarisation is averaged over about 0.1 eV.", "A measured crystal that otherwise matches it is reported with a distortion to a lower symmetry, which the calculated one lacks."], "caution": "Some of these results are doubtful; see the notes after them.", "structure": {"cell": {"a": 5.016, "c": 3.654}, "sites": [["La", "1a", 0, 0, 0], ["Hg", "2d", "1/3", "2/3", 0.5]], "relaxed_in": "r²SCAN", "starting_structure": "a calculated one from the Materials Project"}, "values": {"magnetic_order": "ferromagnetic", "kind_of_order_is_decided_in_this_method": true, "net_moment_μB_per_formula_unit": 0.22, "magnetisation_T": 0.032, "site_moments_μB": {"La": 0.12}, "spin_polarisation_at_fermi_level_percent": 22, "with_spin_orbit": {"net_spin_moment_μB_per_formula_unit": 0.23}, "without_it_on_the_same_k_points": {"net_spin_moment_μB_per_formula_unit": 0.23}, "list_of_orders": [{"order": "parallel spins", "energy_meV_per_magnetic_atom": -5.6}, {"order": "no moments", "energy_meV_per_magnetic_atom": 0}]}, "ground_state": {"method": "r²SCAN", "program": "dft", "energy_above_hull_meV_per_atom": 0}, "notes_on_the_results": {"notes": ["By their coarse meshes of k-points, the list's energies can be several meV off.", "DFT often gives a metal weak moments that the real one lacks, so this one's may not be real.", "This is the lowest state found from five collinear starts. The list's distances and energies, per La, are from rougher runs with fewer k-points, on the structure relaxed from parallel spins. With the two compared states relaxed and with the full k-points, the best other state lies 6.9 meV per La higher."]}}